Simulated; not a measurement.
{"formula": "CrTeSe", "space_group": "C2/m", "property": "one free layer's structure and bands, and the energy to peel it off the crystal", "method": {"name": "r²SCAN+rVV10", "program": "dft", "known_error": "Layers with moments or a Hubbard U are all but untested against measurement, and in our tests of r²SCAN+rVV10 on others its exfoliation energies lay within the wide scatter of measurements for three crystals and 35% under the one measurement for a fourth, and of gapless layers only graphene has been compared, whose work function it put 0.3 eV too low."}, "notes": ["Energies are for each Å² that the layer has in the crystal.", "The layer's values leave out spin–orbit coupling.", "The free layer keeps the order of spins that it has within the crystal, and no other was tried.", "r²SCAN can give a metal moments that the real one lacks, so the layer's may be false, and so may the bands that it has with them.", "The shortest contact between the crystal's layers is Te–Se.", "The layer was relaxed with about 14 Å of vacuum between its images, keeping its symmetry, and wasn't tested for distortions or unstable vibrations. Its cell is converged to about 0.3% by its stress, with any steps made between relaxations in fixed cells.", "The space group and the ground state are the bulk crystal's, as are the sizes of the errors in the later notes, though their warnings about the method hold for the layer too.", "The remaining notes are on the crystal's structure and ground state.", "Without a U, r²SCAN+rVV10 can turn an insulating sulfide or selenide with moments into a metal, as r²SCAN did GaV₄S₈ in our tests, though most such metals had no gap in HSE06 either.", "r²SCAN+rVV10 can give a metal moments that are too large, or that the real one lacks, and can choose the wrong order.", "r²SCAN's large moments on Cr made several metals' volumes over 5% too large in our tests."], "caution": "Some of these results are doubtful; see the notes after them.", "structure": {"free_layer": {"layer_group_in_its_standard_setting": "p2/m11", "cell": {"a": 3.53, "b": 6.126, "gamma": 90.0}, "columns": ["element", "x", "y", "height_Å", "moment_within_its_sphere_μB"], "atoms": [["Cr", 0.0, 0.0, 0.0, 2.77], ["Cr", 0.5, 0.5, 0.0, 2.74], ["Te", 0.0, 0.6659, -1.765, -0.2], ["Te", 0.0, 0.3341, 1.765, -0.2], ["Se", 0.5, 0.1675, -1.448, -0.17], ["Se", 0.5, 0.8325, 1.448, -0.17]], "relaxed_in": "r²SCAN+rVV10"}, "bulk_crystal": {"cell": {"a": 12.725, "b": 3.6, "c": 6.306, "beta": 95.46}, "sites": [["Cr", "2a", 0, 0, 0], ["Cr", "2d", 0, 0.5, 0.5], ["Te", "4i", 0.1334, 0, 0.3583], ["Se", "4i", 0.3914, 0, 0.1483]], "relaxed_in": "r²SCAN+rVV10", "starting_structure": "a calculated one from the Alexandria database"}}, "values": {"exfoliation_energy_meV_per_Å2": 21.8, "exfoliation_energy_meV_per_atom": 82, "exfoliation_energy_from_a_better_stacking_meV_per_Å2": 25.8, "layer_band_gap_eV": 0.0, "layer_states_at_fermi_level_per_eV_per_atom": 0.51, "layer_work_function_eV": 5.66, "layer_magnetic_order": "ferromagnetic", "layer_net_moment_μB_per_formula_unit": 2.46, "layer_thickness_between_outermost_nuclei_Å": 3.53, "layer_strain_when_freed_percent": {"least": -2.9, "greatest": -1.9}, "layer_spacing_in_the_crystal_Å": 6.33, "shortest_contact_between_layers_Å": 3.66}, "ground_state": {"method": "r²SCAN+rVV10", "program": "dft", "energy_above_hull_meV_per_atom": 107, "magnetic_order": "ferromagnetic"}, "notes_on_the_results": {"notes": ["By an estimate from runs of rigid layers, the crystal would gain 4.0 meV/Å² by sliding its layers to another stacking.", "The remaining notes are on the crystal's structure and ground state.", "Another structure of this formula, one from Alexandria in space group P3m1, lies 32 meV per atom below the crystal."]}, "run_times": {"this_property": ["r²SCAN+rVV10 single point, 12 runs (6 atoms, spin-polarised): from 12 s (135 k-points, cell with vacuum) to 59 s (1,485 k-points) on 16 vCPUs, summing to 9.5 min.", "r²SCAN+rVV10 relaxation in a fixed cell, 5 runs (6 atoms, 135 k-points, spin-polarised, cell with vacuum): from 12 s to 19 s (both of those: 4 steps) on 16 vCPUs (AMD EPYC), summing to 79 s.", "r²SCAN+rVV10 single point with band energies (6 atoms, 144 k-points, bands at 182 k-points, spin-polarised, cell with vacuum): 27 s on 16 vCPUs (AMD EPYC).", "Together these used 3.0 vCPU-hours."]}}